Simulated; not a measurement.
{"material": "AuGa on SiGe(110)", "family": "metallic compounds on silicon and germanium", "design": {"semiconductor": "SiGe", "face": "(110)", "contact": "AuGa"}, "name": "AuGa on SiGe(110)", "semiconductor": "SiGe", "semiconductor_face": "(110)", "contact": "AuGa", "contact_structure": "relaxed from COD 9008926", "contact_space_group": "Pnma", "spin": "none, so any magnetic order is left out", "terminating_element": null, "segregated_element": null, "method": "Periodic cells of alternating semiconductor and contact, each with two interfaces and its own orientation of the contact, which takes the strain. The learned potential PET-MAD chose each cell's endings and arrangement. Our DFT code then relaxed all but the semiconductor's middle in r²SCAN (PAW, 480 eV). A barrier joins r²SCAN's Fermi level to the bulk's HSE06 band edges through the electrostatic potential in that middle, with spin–orbit coupling in the valence edge. It and the interface energy are means of the cell's two interfaces. The interface energy is against the bulk semiconductor and the strained contact, whose strain energy is the learned potential's, at the chemical potentials given, and against the pure element for any added atoms. A relaxation has settled once its forces are under 0.12 eV/Å and the next step promises under 0.03 eV, or once they are under 0.35 eV/Å and two steps have gained under 0.03 eV.", "check_against_measurements": {"summary": "This method failed its comparison with measurements on such contacts. Against published barriers of 12 compound contacts on Si and Ge, half of them sputtered nitrides and most with one reading, it was 0.30 eV off (root mean square). The difference between two contacts was 0.36 eV off, which is worse than the 0.26 eV of predicting none, and had the right sign in only 7 of 18 pairs that differ by 0.2 eV or more. Three of the nitrides, including the worst miss, had an amorphous layer at the interface, which the calculation lacks, but it fails without them too. SiGe and interface energies are unchecked. So these values are this method's, and aren't known to be a real contact's.", "properties": {}}, "notes": ["every interface is clean and at 0 K; the search lets the outer 3 to 4 Å of each crystal mix, which for a reactive metal can take up most or all of the contact, as that may be only 11 Å thick", "the search is short and can miss the lowest arrangement, and the barriers have no image lowering or band bending", "the k-mesh is shifted to leave out the zone's centre, so states at a band's very edge aren't sampled; a negative barrier means that the Fermi level lies in the band, and its size is rough", "VASP supplied the band edges' small steps from the k-mesh to the true extrema, and the spin–orbit shift", "SiGe is an ordered crystal, which stands for the alloy with equal parts"], "caution": "Some of these results are doubtful; see the notes after them.", "electron_barrier_eV": 0.88, "hole_barrier_eV": 0.16, "hse06_band_gap_eV": 1.03, "interface_energy_J_per_m2": 0.79, "values_are": "means over the cells", "cells_without_a_result": 0, "barrier_standard_error_eV": 0.08, "barrier_standard_error_is": "from the 0.14 eV by which such a contact's cells usually scatter", "chemical_potentials_against_the_elements_eV": {"Si": 0.01, "Ge": 0.01, "Au": -0.22, "Ga": -0.22}, "cells": [{"contact_face": "(001)", "contact_strains_percent": [3.0, -5.5], "area_angstrom2": 108.7, "formula": "Au39Ga44Ge65Si65", "electron_barrier_eV": 0.91, "hole_barrier_eV": 0.12, "interface_energy_J_per_m2": 0.78, "rough_electron_barriers_at_the_semiconductors_upper_and_lower_faces_from_the_field_in_its_middle_eV": [0.98, 0.85], "k_mesh": [4, 2, 1], "largest_force_eV_per_angstrom": 0.064, "relaxation_settled": true, "thickest_mixed_layer_angstrom": 0.0, "contact_atoms": 83, "contact_atoms_over_3.6_angstrom_from_the_semiconductors": 62, "structure_from_the_learned_potential": {"lattice_angstrom": [[3.921, 5.545, 0.0], [-11.762, 11.089, 0.0], [-0.37, 4.769, 40.214]], "species": ["Ga", "Ga", "Ga", "Ga", "Ga", "Au", "Au", "Au", "Au", "Au", "Au", "Au", "Au", "Au", "Au", "Ga", "Ga", "Ga", "Ga", "Ga", "Ga", "Ga", "Ga", "Ga", "Ga", "Ge", "Si", "Si", "Ge", "Si", "Si", "Ge", "Ge", "Ge", "Si", "Si", "Ge", "Ge", "Si", "Ge", "Ge", "Si", "Si", "Ge", "Si", "Si", "Si", "Ge", "Si", "Si", "Ge", "Si", "Ge", "Ge", "Ge", "Si", "Si", "Si", "Si", "Si", "Ge", "Ge", "Ge", "Ge", "Ge", "Si", "Si", "Si", "Si", "Si", "Ge", "Ge", "Ge", "Ge", "Ge", "Si", "Si", "Si", "Si", "Si", "Ge", "Ge", "Ge", "Ge", "Ge", "Si", "Si", "Si", "Si", "Si", "Ge", "Ge", "Ge", "Ge", "Ge", "Si", "Si", "Si", "Si", "Si", "Ge", "Ge", "Ge", "Ge", "Ge", "Si", "Si", "Si", "Si", "Si", "Ge", "Ge", "Ge", "Ge", "Ge", "Si", "Si", "Si", "Si", "Si", "Ge", "Ge", "Ge", "Ge", "Ge", "Ge", "Ge", "Si", "Si", "Si", "Ge", "Ge", "Si", "Ge", "Si", "Ge", "Si", "Ge", "Si", "Ge", "Si", "Si", "Ge", "Si", "Ge", "Si", "Ge", "Si", "Ge", "Si", "Ge", "Ge", "Si", "Ge", "Si", "Au", "Ga", "Ga", "Au", "Ga", "Ga", "Au", "Au", "Au", "Au", "Ga", "Au", "Ga", "Au", "Au", "Ga", "Ga", "Ga", "Ga", "Ga", "Ga", "Ga", "Ga", "Au", "Au", "Au", "Au", "Au", "Au", "Au", "Au", "Au", "Au", "Ga", "Ga", "Ga", "Ga", "Ga", "Ga", "Ga", "Ga", "Ga", "Ga", "Au", "Au", "Au", "Au", "Au", "Au", "Au", "Au", "Au", "Au", "Ga", "Ga", "Ga", "Ga", "Ga"], "cartesian_positions_angstrom": [[-4.935, 10.629, -16.998], [-0.527, 0.308, -17.025], [-6.404, 14.017, -16.861], [-3.518, 6.795, -16.912], [-2.028, 3.508, -16.626], [-6.246, 8.764, -15.954], [2.41, 3.713, -15.854], [-7.826, 12.247, -15.692], [-5.696, 5.751, -15.625], [-3.394, 8.965, -15.518], [-1.557, 5.746, -15.535], [-0.149, 2.296, -15.455], [-4.574, 12.736, -15.531], [-10.284, 10.628, -15.455], [-0.294, 8.369, -15.402], [-7.952, 9.942, -14.418], [0.483, 4.816, -14.256], [-9.78, 12.799, -14.019], [-3.695, 5.06, -14.085], [1.628, 7.297, -13.984], [-5.031, 7.546, -13.94], [-3.787, 10.928, -13.854], [3.309, 5.297, -13.939], [-2.256, 7.4, -13.747], [-6.248, 12.244, -13.653], [-7.837, 9.617, -11.919], [-5.791, 8.356, -11.791], [-9.793, 13.758, -11.782], [0.029, 4.089, -11.873], [-5.96, 13.814, -11.803], [-1.992, 2.781, -11.804], [-7.902, 15.241, -11.774], [-3.885, 4.227, -11.749], [-3.876, 9.828, -11.64], [-1.933, 8.417, -11.638], [-7.841, 11.014, -9.906], [-9.794, 12.397, -9.822], [1.954, 6.926, -9.846], [0.021, 5.506, -9.899], [-5.833, 6.987, -9.808], [-5.932, 12.49, -9.798], [-7.868, 16.614, -9.817], [-3.894, 5.589, -9.799], [-1.916, 6.932, -9.773], [-3.911, 11.204, -9.732], [-9.802, 13.826, -7.872], [-1.959, 2.764, -7.872], [-7.846, 9.69, -7.882], [-5.855, 8.352, -7.842], [-5.907, 13.863, -7.837], [0.011, 4.145, -7.898], [-1.938, 8.33, -7.825], [-3.901, 4.175, -7.849], [-3.894, 9.739, -7.824], [-7.863, 15.245, -7.843], [-7.847, 11.079, -5.904], [-3.91, 5.551, -5.881], [-3.911, 11.108, -5.864], [-11.772, 11.09, -5.883], [0.006, 5.527, -5.909], [-5.887, 12.474, -5.88], [-1.945, 6.931, -5.877], [-5.866, 6.945, -5.888], [-9.804, 12.47, -5.888], [1.957, 6.935, -5.893], [-5.881, 13.861, -3.921], [-1.96, 8.317, -3.921], [-5.881, 8.317, -3.921], [-9.802, 13.861, -3.921], [-1.96, 2.772, -3.921], [-7.841, 9.703, -3.921], [-3.921, 4.158, -3.921], [-3.921, 9.703, -3.921], [-7.841, 15.248, -3.921], [0.0, 4.158, -3.921], [-7.841, 11.089, -1.96], [-3.921, 5.545, -1.96], [-3.921, 11.089, -1.96], [0.0, 0.0, -1.96], [0.0, 5.545, -1.96], [-5.881, 12.475, -1.96], [-1.96, 6.931, -1.96], [-5.881, 6.931, -1.96], [-9.802, 12.475, -1.96], [1.96, 6.931, -1.96], [-5.881, 13.861, 0.0], [-1.96, 8.317, 0.0], [-5.881, 8.317, 0.0], [-9.802, 13.861, 0.0], [-1.96, 2.772, 0.0], [-7.841, 9.703, 0.0], [-3.921, 4.158, 0.0], [-3.921, 9.703, 0.0], [-7.841, 15.248, 0.0], [0.0, 4.158, 0.0], [-7.841, 11.089, 1.96], [-3.921, 5.545, 1.96], [-3.921, 11.089, 1.96], [-11.762, 11.089, 1.96], [0.0, 5.545, 1.96], [-5.881, 12.475, 1.96], [-1.96, 6.931, 1.96], [-5.881, 6.931, 1.96], [-9.802, 12.475, 1.96], [1.96, 6.931, 1.96], [-5.881, 13.861, 3.921], [-1.96, 8.317, 3.921], [-5.881, 8.317, 3.921], [1.96, 2.772, 3.921], [-1.96, 2.772, 3.921], [-7.841, 9.703, 3.921], [-3.921, 4.158, 3.921], [-3.921, 9.703, 3.921], [-7.841, 15.248, 3.921], [0.0, 4.158, 3.921], [-7.859, 11.08, 5.914], [-3.924, 5.544, 5.875], [-3.937, 11.094, 5.868], [-11.757, 11.096, 5.886], [0.019, 5.523, 5.91], [-5.901, 12.48, 5.887], [-1.948, 6.908, 5.854], [-5.893, 6.928, 5.869], [-9.798, 12.496, 5.921], [1.97, 6.937, 5.9], [-3.932, 9.68, 7.8], [-3.91, 4.137, 7.819], [-1.958, 8.305, 7.786], [-5.912, 8.32, 7.82], [-5.921, 13.86, 7.86], [-7.849, 15.298, 7.877], [0.028, 4.156, 7.909], [-1.946, 2.769, 7.882], [-7.878, 9.706, 7.91], [-9.773, 13.851, 7.937], [-1.953, 6.89, 9.704], [-3.944, 11.072, 9.743], [-5.885, 6.884, 9.727], [-3.924, 5.52, 9.774], [-5.924, 12.408, 9.777], [-0.007, 0.088, 9.837], [0.017, 5.55, 9.886], [1.933, 7.017, 9.914], [-7.862, 11.014, 9.962], [-9.775, 12.517, 9.977], [-1.968, 8.374, 11.558], [-3.982, 9.641, 11.634], [-5.896, 13.819, 11.694], [-7.796, 15.3, 11.745], [-5.808, 8.084, 11.787], [-3.992, 4.285, 11.851], [-7.78, 9.518, 11.916], [-1.974, 2.843, 11.959], [-0.032, 4.274, 11.94], [1.96, 2.874, 11.971], [-5.111, 6.321, 13.347], [-2.236, 7.075, 13.524], [-11.292, 11.165, 13.783], [2.033, 6.755, 13.74], [-3.411, 10.586, 13.852], [-5.888, 12.993, 13.967], [-0.435, 5.371, 14.24], [-9.825, 13.166, 14.279], [-8.219, 9.906, 14.403], [-1.172, 9.349, 14.772], [-6.457, 8.069, 15.023], [-3.903, 8.266, 15.247], [-3.264, 5.473, 15.226], [-5.52, 10.881, 15.294], [-7.264, 14.635, 15.42], [1.97, 4.565, 15.315], [-7.992, 12.08, 15.805], [0.622, 7.744, 15.665], [0.896, 1.852, 16.6], [-3.626, 11.934, 16.711], [-9.061, 9.617, 16.821], [-0.973, 5.042, 16.69], [-2.077, 8.541, 17.049], [-1.532, 2.631, 17.472], [-3.288, 6.24, 17.661], [-4.751, 9.528, 17.704], [-6.248, 12.876, 17.688], [-8.239, 16.384, 17.439], [-0.344, 7.038, 18.282], [-2.037, 10.683, 18.407], [-7.486, 8.325, 18.486], [-9.03, 11.798, 18.264], [1.015, 4.006, 18.198], [-3.494, 3.965, 18.909], [-5.004, 7.454, 19.195], [-6.563, 10.729, 19.06], [-8.171, 14.24, 18.901], [2.045, 6.308, 19.277], [-0.676, 3.155, 20.01], [-2.255, 6.526, 20.073], [-3.772, 9.847, 20.176], [-5.378, 13.205, 20.226], [-10.874, 11.097, 19.874], [0.179, 5.502, 20.813], [-1.32, 8.848, 20.835], [-6.805, 6.655, 20.915], [-8.438, 10.123, 20.752], [-9.867, 13.429, 20.718], [-2.596, 4.335, 21.452], [-4.0, 7.725, 21.691], [-5.728, 11.003, 21.596], [-7.236, 14.666, 21.518], [-0.699, 1.158, 21.715], [0.548, 7.564, 22.367], [-4.775, 5.387, 22.448], [-6.319, 8.67, 22.549], [-7.963, 12.28, 22.252], [2.141, 4.466, 22.34]]}, "structure_relaxed_in_r2scan": {"lattice_angstrom": [[3.921, 5.545, 0.0], [-11.762, 11.089, 0.0], [-0.413, 4.826, 40.216]], "species": ["Ga", "Ga", "Ga", "Ga", "Ga", "Au", "Au", "Au", "Au", "Au", "Au", "Au", "Au", "Au", "Au", "Ga", "Ga", "Ga", "Ga", "Ga", "Ga", "Ga", "Ga", "Ga", "Ga", "Ge", "Si", "Si", "Ge", "Si", "Si", "Ge", "Ge", "Ge", "Si", "Si", "Ge", "Ge", "Si", "Ge", "Ge", "Si", "Si", "Ge", "Si", "Si", "Si", "Ge", "Si", "Si", "Ge", "Si", "Ge", "Ge", "Ge", "Si", "Si", "Si", "Si", "Si", "Ge", "Ge", "Ge", "Ge", "Ge", "Si", "Si", "Si", "Si", "Si", "Ge", "Ge", "Ge", "Ge", "Ge", "Si", "Si", "Si", "Si", "Si", "Ge", "Ge", "Ge", "Ge", "Ge", "Si", "Si", "Si", "Si", "Si", "Ge", "Ge", "Ge", "Ge", "Ge", "Si", "Si", "Si", "Si", "Si", "Ge", "Ge", "Ge", "Ge", "Ge", "Si", "Si", "Si", "Si", "Si", "Ge", "Ge", "Ge", "Ge", "Ge", "Si", "Si", "Si", "Si", "Si", "Ge", "Ge", "Ge", "Ge", "Ge", "Ge", "Ge", "Si", "Si", "Si", "Ge", "Ge", "Si", "Ge", "Si", "Ge", "Si", "Ge", "Si", "Ge", "Si", "Si", "Ge", "Si", "Ge", "Si", "Ge", "Si", "Ge", "Si", "Ge", "Ge", "Si", "Ge", "Si", "Au", "Ga", "Ga", "Au", "Ga", "Ga", "Au", "Au", "Au", "Au", "Ga", "Au", "Ga", "Au", "Au", "Ga", "Ga", "Ga", "Ga", "Ga", "Ga", "Ga", "Ga", "Au", "Au", "Au", "Au", "Au", "Au", "Au", "Au", "Au", "Au", "Ga", "Ga", "Ga", "Ga", "Ga", "Ga", "Ga", "Ga", "Ga", "Ga", "Au", "Au", "Au", "Au", "Au", "Au", "Au", "Au", "Au", "Au", "Ga", "Ga", "Ga", "Ga", "Ga"], "cartesian_positions_angstrom": [[-4.885, 10.607, -17.008], [-0.511, 0.287, -16.98], [-6.407, 13.973, -16.91], [-3.508, 6.735, -16.925], [-2.055, 3.478, -16.61], [-6.244, 8.766, -15.963], [2.353, 3.732, -15.792], [-7.846, 12.178, -15.743], [-5.64, 5.727, -15.645], [-3.361, 8.919, -15.509], [-1.542, 5.732, -15.55], [-0.163, 2.277, -15.404], [-4.568, 12.706, -15.509], [-10.246, 10.558, -15.454], [-0.341, 8.412, -15.312], [-7.958, 9.858, -14.404], [0.466, 4.848, -14.211], [-9.765, 12.826, -14.022], [-3.697, 5.072, -14.024], [1.606, 7.329, -13.967], [-5.086, 7.592, -13.964], [-3.703, 10.943, -13.863], [3.353, 5.328, -13.954], [-2.245, 7.379, -13.733], [-6.318, 12.46, -13.724], [-7.83, 9.618, -11.899], [-5.792, 8.346, -11.777], [-9.793, 13.759, -11.762], [0.028, 4.086, -11.855], [-5.978, 13.862, -11.771], [-1.998, 2.781, -11.773], [-7.93, 15.28, -11.762], [-3.893, 4.223, -11.706], [-3.871, 9.818, -11.653], [-1.924, 8.4, -11.618], [-7.845, 11.019, -9.885], [-9.792, 12.402, -9.806], [1.948, 6.93, -9.822], [0.019, 5.507, -9.878], [-5.836, 6.985, -9.794], [-5.935, 12.484, -9.793], [-7.871, 16.629, -9.794], [-3.902, 5.589, -9.769], [-1.924, 6.923, -9.756], [-3.909, 11.199, -9.739], [-9.8, 13.83, -7.862], [-1.962, 2.766, -7.858], [-7.844, 9.686, -7.876], [-5.858, 8.351, -7.837], [-5.904, 13.86, -7.834], [0.008, 4.144, -7.888], [-1.939, 8.327, -7.822], [-3.906, 4.173, -7.835], [-3.896, 9.738, -7.83], [-7.858, 15.244, -7.837], [-7.848, 11.079, -5.9], [-3.912, 5.55, -5.874], [-3.91, 11.102, -5.868], [-11.772, 11.088, -5.88], [0.005, 5.529, -5.904], [-5.885, 12.472, -5.879], [-1.949, 6.933, -5.874], [-5.867, 6.945, -5.885], [-9.805, 12.471, -5.884], [1.957, 6.935, -5.887], [-5.881, 13.861, -3.921], [-1.96, 8.317, -3.921], [-5.881, 8.317, -3.921], [-9.802, 13.861, -3.921], [-1.96, 2.772, -3.921], [-7.841, 9.703, -3.921], [-3.921, 4.158, -3.921], [-3.921, 9.703, -3.921], [-7.841, 15.248, -3.921], [0.0, 4.158, -3.921], [-7.841, 11.089, -1.96], [-3.921, 5.545, -1.96], [-3.921, 11.089, -1.96], [0.0, 0.0, -1.96], [0.0, 5.545, -1.96], [-5.881, 12.475, -1.96], [-1.96, 6.931, -1.96], [-5.881, 6.931, -1.96], [-9.802, 12.475, -1.96], [1.96, 6.931, -1.96], [-5.881, 13.861, 0.0], [-1.96, 8.317, 0.0], [-5.881, 8.317, 0.0], [-9.802, 13.861, 0.0], [-1.96, 2.772, 0.0], [-7.841, 9.703, 0.0], [-3.921, 4.158, 0.0], [-3.921, 9.703, 0.0], [-7.841, 15.248, 0.0], [0.0, 4.158, 0.0], [-7.841, 11.089, 1.96], [-3.921, 5.545, 1.96], [-3.921, 11.089, 1.96], [-11.762, 11.089, 1.96], [0.0, 5.545, 1.96], [-5.881, 12.475, 1.96], [-1.96, 6.931, 1.96], [-5.881, 6.931, 1.96], [-9.802, 12.475, 1.96], [1.96, 6.931, 1.96], [-5.881, 13.861, 3.921], [-1.96, 8.317, 3.921], [-5.881, 8.317, 3.921], [1.96, 2.772, 3.921], [-1.96, 2.772, 3.921], [-7.841, 9.703, 3.921], [-3.921, 4.158, 3.921], [-3.921, 9.703, 3.921], [-7.841, 15.248, 3.921], [0.0, 4.158, 3.921], [-7.857, 11.076, 5.91], [-3.928, 5.544, 5.876], [-3.938, 11.092, 5.869], [-11.759, 11.093, 5.884], [0.013, 5.523, 5.907], [-5.902, 12.48, 5.884], [-1.952, 6.909, 5.854], [-5.895, 6.929, 5.872], [-9.798, 12.491, 5.913], [1.965, 6.934, 5.898], [-3.935, 9.677, 7.799], [-3.915, 4.138, 7.824], [-1.963, 8.308, 7.782], [-5.909, 8.312, 7.827], [-5.917, 13.86, 7.854], [-7.851, 15.29, 7.87], [0.02, 4.145, 7.899], [-1.956, 2.768, 7.877], [-7.874, 9.701, 7.906], [-9.776, 13.85, 7.919], [-1.954, 6.882, 9.691], [-3.944, 11.064, 9.74], [-5.894, 6.881, 9.737], [-3.922, 5.522, 9.774], [-5.924, 12.401, 9.759], [-0.011, 0.081, 9.821], [0.008, 5.537, 9.868], [1.92, 6.997, 9.898], [-7.867, 11.024, 9.937], [-9.787, 12.515, 9.948], [-1.962, 8.371, 11.546], [-3.995, 9.624, 11.634], [-5.902, 13.826, 11.665], [-7.836, 15.271, 11.715], [-5.839, 8.101, 11.783], [-3.986, 4.255, 11.846], [-7.796, 9.555, 11.904], [-1.971, 2.809, 11.95], [-0.046, 4.247, 11.926], [1.938, 2.852, 11.935], [-5.123, 6.346, 13.37], [-2.274, 7.072, 13.508], [-11.209, 11.117, 13.742], [2.021, 6.693, 13.73], [-3.411, 10.569, 13.845], [-5.861, 13.012, 13.943], [-0.43, 5.39, 14.196], [-9.721, 13.08, 14.208], [-8.205, 9.95, 14.382], [-1.181, 9.342, 14.762], [-6.464, 8.118, 15.004], [-3.911, 8.258, 15.254], [-3.257, 5.461, 15.212], [-5.52, 10.911, 15.292], [-7.248, 14.646, 15.386], [1.981, 4.452, 15.367], [-7.968, 12.105, 15.84], [0.622, 7.754, 15.669], [0.884, 1.857, 16.495], [-3.584, 11.895, 16.691], [-9.066, 9.644, 16.789], [-0.984, 5.08, 16.67], [-2.063, 8.512, 17.038], [-1.518, 2.661, 17.439], [-3.269, 6.223, 17.68], [-4.728, 9.538, 17.674], [-6.263, 12.933, 17.701], [-8.134, 16.399, 17.453], [-0.313, 7.03, 18.268], [-2.012, 10.634, 18.406], [-7.461, 8.325, 18.404], [-9.075, 11.804, 18.26], [1.075, 4.018, 18.065], [-3.472, 3.947, 18.915], [-5.019, 7.448, 19.144], [-6.572, 10.739, 18.993], [-8.192, 14.244, 18.91], [2.066, 6.319, 19.222], [-0.627, 3.226, 19.954], [-2.209, 6.52, 20.103], [-3.759, 9.836, 20.173], [-5.325, 13.2, 20.18], [-10.879, 11.136, 19.964], [0.269, 5.528, 20.849], [-1.291, 8.836, 20.824], [-6.801, 6.664, 20.89], [-8.406, 10.135, 20.72], [-9.904, 13.479, 20.734], [-2.564, 4.353, 21.485], [-4.045, 7.722, 21.708], [-5.737, 11.005, 21.565], [-7.163, 14.613, 21.48], [-0.853, 1.288, 21.712], [0.484, 7.613, 22.414], [-4.828, 5.366, 22.402], [-6.414, 8.689, 22.506], [-7.993, 12.288, 22.255], [2.258, 4.471, 22.373]]}}, {"contact_face": "(001)", "contact_strains_percent": [3.7, -6.1], "area_angstrom2": 108.7, "formula": "Au40Ga42Ge65Si65", "electron_barrier_eV": 0.89, "hole_barrier_eV": 0.15, "interface_energy_J_per_m2": 0.82, "k_mesh": [4, 2, 1], "largest_force_eV_per_angstrom": 0.094, "relaxation_settled": true, "thickest_mixed_layer_angstrom": 0.0, "contact_atoms": 82, "contact_atoms_over_3.6_angstrom_from_the_semiconductors": 61, "structure_from_the_learned_potential": {"lattice_angstrom": [[-7.841, 5.545, 0.0], [-3.921, -11.089, 0.0], [2.839, 4.388, 39.924]], "species": ["Ga", "Ga", "Ga", "Ga", "Ga", "Ga", "Ga", "Ga", "Ga", "Au", "Au", "Ga", "Au", "Au", "Au", "Au", "Au", "Au", "Au", "Ga", "Ga", "Ga", "Au", "Si", "Si", "Ge", "Ge", "Ge", "Si", "Ge", "Si", "Si", "Ge", "Ge", "Si", "Ge", "Si", "Si", "Ge", "Si", "Ge", "Ge", "Si", "Si", "Si", "Si", "Ge", "Ge", "Ge", "Si", "Si", "Ge", "Ge", "Si", "Si", "Si", "Si", "Si", "Ge", "Ge", "Ge", "Ge", "Ge", "Si", "Si", "Si", "Si", "Si", "Ge", "Ge", "Ge", "Ge", "Ge", "Si", "Si", "Si", "Si", "Si", "Ge", "Ge", "Ge", "Ge", "Ge", "Si", "Si", "Si", "Si", "Si", "Ge", "Ge", "Ge", "Ge", "Ge", "Si", "Si", "Si", "Si", "Si", "Ge", "Ge", "Ge", "Ge", "Ge", "Si", "Si", "Si", "Si", "Si", "Ge", "Ge", "Ge", "Ge", "Ge", "Si", "Si", "Si", "Si", "Si", "Ge", "Ge", "Ge", "Ge", "Ge", "Ge", "Ge", "Si", "Ge", "Ge", "Ge", "Si", "Si", "Si", "Si", "Ge", "Si", "Si", "Ge", "Si", "Ge", "Si", "Ge", "Si", "Ge", "Si", "Ge", "Si", "Ge", "Si", "Ge", "Ge", "Ge", "Si", "Si", "Ga", "Ga", "Ga", "Ga", "Ga", "Ga", "Ga", "Au", "Ga", "Ga", "Au", "Au", "Au", "Au", "Au", "Au", "Au", "Au", "Au", "Ga", "Ga", "Ga", "Ga", "Ga", "Ga", "Ga", "Ga", "Ga", "Ga", "Au", "Au", "Au", "Au", "Au", "Au", "Au", "Au", "Au", "Au", "Ga", "Ga", "Ga", "Ga", "Ga", "Ga", "Ga", "Ga", "Ga", "Ga", "Au", "Au", "Au", "Au", "Au", "Au", "Au", "Au", "Au", "Au"], "cartesian_positions_angstrom": [[-9.635, -3.406, -16.731], [-3.944, -2.336, -16.614], [-2.513, -5.688, -16.32], [-4.856, 1.265, -16.299], [-9.549, -6.746, -16.203], [-0.48, 0.361, -16.158], [-5.646, -4.814, -15.709], [-6.324, -0.942, -15.354], [-7.889, 2.331, -15.215], [-3.783, -8.326, -15.356], [-7.739, -3.118, -14.999], [-6.206, -7.608, -14.908], [-2.116, -1.509, -15.021], [-7.132, 4.691, -14.139], [-4.907, -2.869, -14.21], [-3.892, -5.804, -14.115], [-5.891, 1.274, -13.955], [-8.604, -0.23, -14.23], [-7.913, -5.85, -14.205], [-9.876, -4.115, -13.731], [-2.409, -3.822, -13.596], [-3.746, 0.002, -13.501], [-1.574, 1.2, -13.745], [-5.864, 2.621, -11.911], [-5.874, -2.662, -11.917], [-7.829, -7.029, -11.952], [-7.902, -1.294, -11.946], [-3.96, -6.91, -11.829], [-5.847, -8.422, -11.829], [-7.767, 4.128, -11.747], [-9.834, -2.735, -11.752], [-1.949, -2.679, -11.567], [-3.922, -1.351, -11.487], [-5.902, -4.139, -9.964], [-7.826, -5.592, -9.96], [-5.89, 1.404, -9.817], [-3.945, -5.535, -9.863], [-7.837, -0.01, -9.881], [-9.768, -4.169, -9.83], [-7.809, 5.548, -9.823], [-1.956, -4.189, -9.74], [-1.93, 1.392, -9.787], [-3.92, 0.077, -9.635], [-5.895, -2.806, -7.915], [-5.885, 2.792, -7.865], [-9.79, -2.777, -7.867], [-7.831, -6.914, -7.916], [-7.83, -1.386, -7.895], [-3.909, -6.909, -7.874], [-1.955, -2.781, -7.804], [-5.863, -8.297, -7.847], [-7.841, 4.172, -7.844], [-3.93, -1.412, -7.779], [-3.928, 0.006, -5.857], [-7.841, -5.554, -5.913], [0.0, 0.01, -5.881], [-3.918, -5.546, -5.89], [-7.829, -0.015, -5.904], [-5.884, -4.158, -5.909], [-5.881, 1.399, -5.895], [-1.947, -4.173, -5.861], [-1.961, 1.395, -5.886], [-9.794, -4.15, -5.89], [-5.881, -8.317, -3.921], [-5.881, -2.772, -3.921], [-9.802, -2.772, -3.921], [-1.96, -2.772, -3.921], [-5.881, 2.772, -3.921], [-3.921, -1.386, -3.921], [-7.841, -6.931, -3.921], [-7.841, 4.158, -3.921], [-3.921, -6.931, -3.921], [-7.841, -1.386, -3.921], [-3.921, -5.545, -1.96], [-3.921, 0.0, -1.96], [-7.841, 0.0, -1.96], [-11.762, -5.545, -1.96], [-7.841, -5.545, -1.96], [-1.96, 1.386, -1.96], [-5.881, -4.158, -1.96], [-9.802, -4.158, -1.96], [-1.96, -4.158, -1.96], [-5.881, 1.386, -1.96], [-1.96, -2.772, 0.0], [-5.881, -8.317, 0.0], [-5.881, 2.772, 0.0], [-9.802, -2.772, 0.0], [-5.881, -2.772, 0.0], [-3.921, -6.931, 0.0], [-3.921, -1.386, 0.0], [-7.841, -1.386, 0.0], [-7.841, 4.158, 0.0], [-7.841, -6.931, 0.0], [-11.762, -5.545, 1.96], [-3.921, -5.545, 1.96], [-7.841, -5.545, 1.96], [-7.841, 0.0, 1.96], [-3.921, 0.0, 1.96], [-1.96, -4.158, 1.96], [-1.96, 1.386, 1.96], [-5.881, 1.386, 1.96], [-9.802, -4.158, 1.96], [-5.881, -4.158, 1.96], [-9.802, -2.772, 3.921], [-1.96, -2.772, 3.921], [-5.881, -2.772, 3.921], [-5.881, 2.772, 3.921], [-5.881, -8.317, 3.921], [-7.841, 4.158, 3.921], [-3.921, -6.931, 3.921], [-7.841, -6.931, 3.921], [-7.841, -1.386, 3.921], [-3.921, -1.386, 3.921], [-7.846, -0.005, 5.899], [-0.001, 0.003, 5.877], [-3.924, -0.004, 5.879], [-7.852, -5.555, 5.895], [-3.92, -5.533, 5.874], [-9.8, -4.155, 5.892], [-1.958, -4.149, 5.904], [-5.892, -4.159, 5.884], [-5.884, 1.384, 5.895], [-1.961, 1.388, 5.87], [-3.932, -1.395, 7.835], [-7.85, 4.15, 7.828], [-5.872, -8.293, 7.81], [-3.896, -6.914, 7.831], [-7.863, -6.946, 7.867], [-7.846, -1.371, 7.888], [-5.894, -2.781, 7.854], [-9.796, -2.771, 7.864], [-5.908, 2.748, 7.883], [-1.962, -2.782, 7.895], [-1.973, 1.364, 9.716], [-3.952, 0.04, 9.753], [-7.86, 5.513, 9.794], [-5.861, -4.221, 9.781], [-3.862, -5.531, 9.796], [-9.824, -4.183, 9.815], [-7.859, -5.54, 9.827], [-5.927, 1.385, 9.885], [-7.874, -0.04, 9.912], [-1.93, -4.104, 9.93], [-5.94, -8.246, 11.571], [-3.934, -1.333, 11.667], [-5.812, -2.818, 11.696], [-3.931, -6.97, 11.69], [-5.898, 2.822, 11.84], [-7.814, 4.269, 11.848], [-7.882, -6.867, 11.819], [-7.84, -1.545, 11.837], [-1.979, -2.687, 11.942], [-9.934, -2.967, 11.903], [-11.154, -4.881, 13.388], [-5.708, -9.15, 13.716], [-5.282, -3.656, 13.908], [-2.482, -3.784, 14.093], [-5.882, 1.848, 14.062], [-4.72, -0.566, 13.864], [-4.156, -5.956, 13.903], [-7.331, -0.225, 13.887], [-8.996, -2.953, 14.332], [-7.894, -6.246, 14.286], [-9.768, -0.633, 15.156], [-3.608, 1.199, 15.33], [-7.089, -4.038, 15.626], [-5.828, -7.211, 15.479], [-8.191, 1.891, 15.585], [-9.856, -5.217, 15.618], [-3.928, -2.19, 15.679], [-4.799, -10.532, 15.618], [-5.485, 3.03, 16.302], [-3.496, -8.039, 16.182], [-6.282, -1.959, 16.941], [-6.682, 0.588, 17.28], [-7.781, 4.126, 16.871], [-5.505, -5.334, 17.219], [-2.548, -0.068, 17.475], [-7.17, -7.681, 17.707], [-2.101, -3.298, 17.403], [-8.635, -4.227, 17.771], [-9.226, -0.924, 17.644], [-4.061, -2.001, 18.562], [-4.561, 1.267, 18.64], [-3.458, -5.111, 18.712], [-9.768, -6.454, 18.62], [-10.804, -2.804, 18.66], [-7.687, -2.362, 19.267], [-8.455, 0.911, 19.358], [-7.014, -5.642, 19.402], [-1.098, -1.473, 19.254], [-5.754, -9.32, 19.358], [-5.721, -0.631, 20.038], [-6.449, 2.521, 19.991], [-5.374, -3.708, 20.096], [-11.346, -4.927, 20.05], [-4.769, -6.971, 19.994], [-3.04, -1.982, 21.097], [-3.693, 1.366, 21.21], [-2.542, -4.802, 21.225], [-8.912, -6.074, 21.095], [-9.74, -2.51, 21.093], [-1.412, -0.071, 21.89], [-6.553, -7.373, 21.92], [-8.413, 2.549, 21.768], [-7.437, -4.035, 21.855], [-7.737, -0.914, 21.733], [-4.816, -0.638, 22.554], [-5.338, 3.014, 22.587], [-4.481, -3.578, 22.666], [-10.41, -4.565, 22.556], [-3.788, -6.711, 22.449]]}, "structure_relaxed_in_r2scan": {"lattice_angstrom": [[-7.841, 5.545, 0.0], [-3.921, -11.089, 0.0], [2.837, 4.404, 39.934]], "species": ["Ga", "Ga", "Ga", "Ga", "Ga", "Ga", "Ga", "Ga", "Ga", "Au", "Au", "Ga", "Au", "Au", "Au", "Au", "Au", "Au", "Au", "Ga", "Ga", "Ga", "Au", "Si", "Si", "Ge", "Ge", "Ge", "Si", "Ge", "Si", "Si", "Ge", "Ge", "Si", "Ge", "Si", "Si", "Ge", "Si", "Ge", "Ge", "Si", "Si", "Si", "Si", "Ge", "Ge", "Ge", "Si", "Si", "Ge", "Ge", "Si", "Si", "Si", "Si", "Si", "Ge", "Ge", "Ge", "Ge", "Ge", "Si", "Si", "Si", "Si", "Si", "Ge", "Ge", "Ge", "Ge", "Ge", "Si", "Si", "Si", "Si", "Si", "Ge", "Ge", "Ge", "Ge", "Ge", "Si", "Si", "Si", "Si", "Si", "Ge", "Ge", "Ge", "Ge", "Ge", "Si", "Si", "Si", "Si", "Si", "Ge", "Ge", "Ge", "Ge", "Ge", "Si", "Si", "Si", "Si", "Si", "Ge", "Ge", "Ge", "Ge", "Ge", "Si", "Si", "Si", "Si", "Si", "Ge", "Ge", "Ge", "Ge", "Ge", "Ge", "Ge", "Si", "Ge", "Ge", "Ge", "Si", "Si", "Si", "Si", "Ge", "Si", "Si", "Ge", "Si", "Ge", "Si", "Ge", "Si", "Ge", "Si", "Ge", "Si", "Ge", "Si", "Ge", "Ge", "Ge", "Si", "Si", "Ga", "Ga", "Ga", "Ga", "Ga", "Ga", "Ga", "Au", "Ga", "Ga", "Au", "Au", "Au", "Au", "Au", "Au", "Au", "Au", "Au", "Ga", "Ga", "Ga", "Ga", "Ga", "Ga", "Ga", "Ga", "Ga", "Ga", "Au", "Au", "Au", "Au", "Au", "Au", "Au", "Au", "Au", "Au", "Ga", "Ga", "Ga", "Ga", "Ga", "Ga", "Ga", "Ga", "Ga", "Ga", "Au", "Au", "Au", "Au", "Au", "Au", "Au", "Au", "Au", "Au"], "cartesian_positions_angstrom": [[-9.66, -3.413, -16.801], [-4.035, -2.337, -16.564], [-2.483, -5.78, -16.292], [-4.582, 1.179, -16.078], [-9.559, -6.668, -15.989], [-0.44, 0.368, -16.261], [-5.703, -4.797, -15.612], [-6.363, -0.974, -15.358], [-7.798, 2.376, -15.298], [-3.768, -8.356, -15.37], [-7.787, -3.134, -15.03], [-6.119, -7.488, -14.734], [-2.09, -1.61, -15.067], [-7.337, 4.885, -14.063], [-4.937, -2.874, -14.123], [-3.94, -5.852, -14.072], [-5.981, 1.178, -13.839], [-8.64, -0.275, -14.217], [-7.94, -5.814, -14.083], [-9.872, -4.033, -13.692], [-2.438, -3.87, -13.575], [-3.73, -0.051, -13.604], [-1.591, 1.275, -13.656], [-5.889, 2.637, -11.878], [-5.892, -2.668, -11.863], [-7.856, -7.043, -11.869], [-7.897, -1.3, -11.915], [-3.961, -6.92, -11.784], [-5.869, -8.384, -11.738], [-7.764, 4.142, -11.699], [-9.837, -2.721, -11.691], [-1.934, -2.689, -11.571], [-3.923, -1.362, -11.529], [-5.896, -4.14, -9.926], [-7.836, -5.568, -9.912], [-5.907, 1.396, -9.805], [-3.944, -5.532, -9.829], [-7.847, -0.016, -9.851], [-9.778, -4.159, -9.785], [-7.812, 5.55, -9.779], [-1.957, -4.187, -9.734], [-1.939, 1.37, -9.757], [-3.936, 0.073, -9.66], [-5.896, -2.796, -7.896], [-5.886, 2.789, -7.854], [-9.795, -2.767, -7.836], [-7.837, -6.922, -7.896], [-7.834, -1.391, -7.872], [-3.918, -6.914, -7.855], [-1.958, -2.777, -7.802], [-5.871, -8.297, -7.831], [-7.843, 4.162, -7.824], [-3.934, -1.415, -7.798], [-3.928, 0.002, -5.866], [-7.843, -5.55, -5.904], [-0.0, 0.009, -5.873], [-3.922, -5.544, -5.882], [-7.834, -0.006, -5.895], [-5.886, -4.159, -5.902], [-5.881, 1.394, -5.89], [-1.955, -4.169, -5.86], [-1.964, 1.388, -5.88], [-9.798, -4.155, -5.879], [-5.881, -8.317, -3.921], [-5.881, -2.772, -3.921], [-9.802, -2.772, -3.921], [-1.96, -2.772, -3.921], [-5.881, 2.772, -3.921], [-3.921, -1.386, -3.921], [-7.841, -6.931, -3.921], [-7.841, 4.158, -3.921], [-3.921, -6.931, -3.921], [-7.841, -1.386, -3.921], [-3.921, -5.545, -1.96], [-3.921, 0.0, -1.96], [-7.841, 0.0, -1.96], [-11.762, -5.545, -1.96], [-7.841, -5.545, -1.96], [-1.96, 1.386, -1.96], [-5.881, -4.158, -1.96], [-9.802, -4.158, -1.96], [-1.96, -4.158, -1.96], [-5.881, 1.386, -1.96], [-1.96, -2.772, 0.0], [-5.881, -8.317, 0.0], [-5.881, 2.772, 0.0], [-9.802, -2.772, 0.0], [-5.881, -2.772, 0.0], [-3.921, -6.931, 0.0], [-3.921, -1.386, 0.0], [-7.841, -1.386, 0.0], [-7.841, 4.158, 0.0], [-7.841, -6.931, 0.0], [-11.762, -5.545, 1.96], [-3.921, -5.545, 1.96], [-7.841, -5.545, 1.96], [-7.841, 0.0, 1.96], [-3.921, 0.0, 1.96], [-1.96, -4.158, 1.96], [-1.96, 1.386, 1.96], [-5.881, 1.386, 1.96], [-9.802, -4.158, 1.96], [-5.881, -4.158, 1.96], [-9.802, -2.772, 3.921], [-1.96, -2.772, 3.921], [-5.881, -2.772, 3.921], [-5.881, 2.772, 3.921], [-5.881, -8.317, 3.921], [-7.841, 4.158, 3.921], [-3.921, -6.931, 3.921], [-7.841, -6.931, 3.921], [-7.841, -1.386, 3.921], [-3.921, -1.386, 3.921], [-7.842, -0.009, 5.898], [0.002, 0.001, 5.873], [-3.92, -0.009, 5.878], [-7.849, -5.56, 5.894], [-3.919, -5.537, 5.87], [-9.797, -4.162, 5.881], [-1.958, -4.158, 5.894], [-5.892, -4.166, 5.877], [-5.881, 1.375, 5.886], [-1.96, 1.382, 5.864], [-3.93, -1.412, 7.825], [-7.846, 4.141, 7.813], [-5.872, -8.305, 7.803], [-3.902, -6.921, 7.816], [-7.857, -6.958, 7.861], [-7.846, -1.392, 7.876], [-5.892, -2.792, 7.846], [-9.805, -2.774, 7.841], [-5.904, 2.743, 7.862], [-1.957, -2.784, 7.874], [-1.964, 1.343, 9.697], [-3.942, 0.026, 9.732], [-7.852, 5.501, 9.772], [-5.866, -4.231, 9.768], [-3.869, -5.534, 9.772], [-9.826, -4.181, 9.784], [-7.868, -5.537, 9.803], [-5.919, 1.361, 9.849], [-7.878, -0.039, 9.881], [-1.936, -4.109, 9.901], [-5.936, -8.255, 11.528], [-3.941, -1.332, 11.66], [-5.812, -2.822, 11.672], [-3.926, -6.973, 11.653], [-5.884, 2.804, 11.78], [-7.809, 4.244, 11.821], [-7.875, -6.882, 11.776], [-7.839, -1.555, 11.81], [-1.983, -2.698, 11.901], [-9.951, -2.986, 11.881], [-11.129, -4.89, 13.336], [-5.724, -9.052, 13.714], [-5.3, -3.637, 13.906], [-2.456, -3.823, 14.045], [-5.894, 1.817, 14.001], [-4.671, -0.616, 13.881], [-4.153, -5.928, 13.828], [-7.351, -0.301, 13.937], [-8.9, -2.783, 14.309], [-7.927, -6.308, 14.229], [-9.846, -0.587, 15.272], [-3.623, 1.215, 15.285], [-7.103, -4.041, 15.628], [-5.798, -7.135, 15.457], [-8.148, 1.945, 15.576], [-9.811, -5.079, 15.582], [-3.808, -2.263, 15.691], [-4.801, -10.553, 15.526], [-5.409, 3.166, 16.159], [-3.496, -8.176, 16.158], [-6.176, -1.984, 16.888], [-6.631, 0.549, 17.149], [-7.712, 4.207, 16.901], [-5.531, -5.333, 17.271], [-2.587, -0.077, 17.397], [-7.155, -7.565, 17.707], [-1.959, -3.291, 17.48], [-8.645, -4.189, 17.809], [-9.284, -1.001, 17.715], [-4.04, -2.049, 18.552], [-4.585, 1.411, 18.534], [-3.467, -5.09, 18.73], [-9.679, -6.484, 18.646], [-10.876, -2.836, 18.708], [-7.557, -2.326, 19.214], [-8.375, 0.804, 19.368], [-7.004, -5.5, 19.526], [-1.124, -1.428, 19.245], [-5.722, -9.285, 19.199], [-5.654, -0.492, 19.948], [-6.489, 2.538, 20.044], [-5.389, -3.612, 20.294], [-11.362, -4.999, 20.055], [-4.828, -6.939, 20.005], [-3.068, -1.977, 21.041], [-3.575, 1.47, 21.09], [-2.63, -4.744, 21.247], [-8.939, -6.052, 21.144], [-9.597, -2.532, 21.071], [-1.455, -0.069, 21.95], [-6.537, -7.232, 22.037], [-8.52, 2.561, 21.754], [-7.442, -4.154, 22.248], [-7.528, -1.055, 21.763], [-4.687, -0.51, 22.469], [-5.288, 2.931, 22.494], [-4.51, -3.424, 22.888], [-10.513, -4.521, 22.527], [-3.72, -6.785, 22.404]]}}, {"contact_face": "(100)", "contact_strains_percent": [1.4, -6.4], "area_angstrom2": 108.7, "formula": "Au50Ga48Ge65Si65", "electron_barrier_eV": 0.83, "hole_barrier_eV": 0.21, "interface_energy_J_per_m2": 0.79, "k_mesh": [4, 2, 1], "largest_force_eV_per_angstrom": 0.072, "relaxation_settled": true, "thickest_mixed_layer_angstrom": 0.0, "contact_atoms": 98, "contact_atoms_over_3.6_angstrom_from_the_semiconductors": 73, "structure_from_the_learned_potential": {"lattice_angstrom": [[-7.841, 5.545, 0.0], [-3.921, -11.089, 0.0], [-1.491, 6.649, 42.173]], "species": ["Ga", "Ga", "Ga", "Ga", "Ga", "Ga", "Ga", "Ga", "Ga", "Ga", "Au", "Au", "Au", "Au", "Ga", "Ga", "Au", "Au", "Au", "Au", "Ga", "Au", "Au", "Ga", "Ga", "Ge", "Si", "Ge", "Si", "Si", "Si", "Ge", "Si", "Ge", "Ge", "Si", "Ge", "Ge", "Si", "Si", "Ge", "Ge", "Ge", "Si", "Si", "Si", "Ge", "Si", "Si", "Si", "Ge", "Si", "Ge", "Ge", "Ge", "Si", "Si", "Si", "Si", "Si", "Ge", "Ge", "Ge", "Ge", "Ge", "Si", "Si", "Si", "Si", "Si", "Ge", "Ge", "Ge", "Ge", "Ge", "Si", "Si", "Si", "Si", "Si", "Ge", "Ge", "Ge", "Ge", "Ge", "Si", "Si", "Si", "Si", "Si", "Ge", "Ge", "Ge", "Ge", "Ge", "Si", "Si", "Si", "Si", "Si", "Ge", "Ge", "Ge", "Ge", "Ge", "Si", "Si", "Si", "Si", "Si", "Ge", "Ge", "Ge", "Ge", "Ge", "Si", "Si", "Si", "Si", "Si", "Ge", "Ge", "Ge", "Ge", "Ge", "Si", "Ge", "Ge", "Ge", "Ge", "Si", "Ge", "Si", "Si", "Si", "Ge", "Si", "Si", "Ge", "Si", "Si", "Ge", "Si", "Ge", "Ge", "Si", "Ge", "Ge", "Ge", "Si", "Si", "Ge", "Ge", "Si", "Si", "Ga", "Au", "Ga", "Au", "Ga", "Au", "Au", "Au", "Au", "Au", "Au", "Au", "Au", "Ga", "Ga", "Ga", "Ga", "Ga", "Ga", "Ga", "Ga", "Ga", "Ga", "Au", "Au", "Au", "Au", "Au", "Au", "Au", "Au", "Au", "Au", "Ga", "Ga", "Ga", "Ga", "Ga", "Ga", "Ga", "Ga", "Ga", "Ga", "Au", "Au", "Au", "Au", "Au", "Au", "Au", "Au", "Au", "Au", "Ga", "Ga", "Ga", "Ga", "Ga", "Ga", "Ga", "Ga", "Ga", "Ga", "Au", "Au", "Au", "Au", "Au", "Au", "Au", "Au", "Au", "Au"], "cartesian_positions_angstrom": [[-10.496, -2.671, -17.167], [-4.41, -1.455, -17.078], [-3.61, -5.069, -16.792], [-9.819, -5.673, -16.087], [-5.286, 1.701, -16.678], [-7.745, -0.43, -16.476], [-6.996, -3.662, -16.324], [-1.742, 0.589, -16.126], [-8.678, 2.636, -15.693], [-5.978, -6.23, -15.538], [-8.16, -7.478, -15.293], [-3.499, -2.997, -15.268], [-4.442, -8.351, -15.306], [-7.911, 4.822, -14.441], [-9.696, -1.751, -14.672], [-5.382, -1.274, -14.335], [-3.82, -5.72, -14.141], [-5.474, 1.455, -14.018], [-2.97, -0.469, -14.014], [-6.087, -3.811, -14.009], [-2.631, 2.012, -13.88], [-7.724, -0.262, -13.99], [-10.073, -4.147, -13.861], [-1.832, -4.208, -13.591], [-7.937, -5.472, -13.568], [-7.782, 4.118, -11.987], [-5.834, 2.672, -11.933], [-3.898, -6.842, -11.849], [-5.894, -2.811, -11.812], [-5.896, -8.19, -11.737], [-9.83, -2.796, -11.821], [-3.879, -1.429, -11.771], [-1.904, -2.793, -11.672], [-7.852, -1.396, -11.728], [-7.9, -6.915, -11.594], [-7.824, 5.512, -9.961], [-1.935, 1.381, -9.871], [-5.88, 1.393, -9.878], [-3.915, 0.017, -9.857], [-3.908, -5.536, -9.826], [-9.827, -4.141, -9.821], [-5.867, -4.159, -9.808], [-1.939, -4.172, -9.734], [-7.831, -0.005, -9.789], [-7.861, -5.496, -9.719], [-5.871, -8.34, -7.872], [-7.832, 4.175, -7.923], [-5.882, 2.764, -7.888], [-9.816, -2.768, -7.85], [-5.863, -2.766, -7.85], [-3.91, -1.36, -7.865], [-1.953, -2.755, -7.821], [-3.927, -6.924, -7.858], [-7.834, -1.397, -7.836], [-7.835, -6.942, -7.816], [-3.921, 0.008, -5.888], [-7.84, -5.544, -5.871], [0.007, -0.014, -5.915], [-3.921, -5.545, -5.886], [-7.839, -0.002, -5.881], [-5.875, -4.155, -5.886], [-5.883, 1.396, -5.899], [-1.956, -4.155, -5.874], [-1.949, 1.384, -5.891], [-9.802, -4.158, -5.888], [-5.881, -8.317, -3.921], [-5.881, -2.772, -3.921], [-9.802, -2.772, -3.921], [-1.96, -2.772, -3.921], [-5.881, 2.772, -3.921], [-3.921, -1.386, -3.921], [-7.841, -6.931, -3.921], [-7.841, 4.158, -3.921], [-3.921, -6.931, -3.921], [-7.841, -1.386, -3.921], [-3.921, -5.545, -1.96], [-3.921, 0.0, -1.96], [-7.841, 0.0, -1.96], [-11.762, -5.545, -1.96], [-7.841, -5.545, -1.96], [-1.96, 1.386, -1.96], [-5.881, -4.158, -1.96], [-9.802, -4.158, -1.96], [-1.96, -4.158, -1.96], [-5.881, 1.386, -1.96], [-1.96, -2.772, 0.0], [-5.881, -8.317, 0.0], [-5.881, 2.772, 0.0], [-9.802, -2.772, 0.0], [-5.881, -2.772, 0.0], [-3.921, -6.931, 0.0], [-3.921, -1.386, 0.0], [-7.841, -1.386, 0.0], [-7.841, 4.158, 0.0], [-7.841, -6.931, 0.0], [-11.762, -5.545, 1.96], [-3.921, -5.545, 1.96], [-7.841, -5.545, 1.96], [-7.841, 0.0, 1.96], [-3.921, 0.0, 1.96], [-1.96, -4.158, 1.96], [-1.96, 1.386, 1.96], [-5.881, 1.386, 1.96], [-9.802, -4.158, 1.96], [-5.881, -4.158, 1.96], [-9.802, -2.772, 3.921], [-1.96, -2.772, 3.921], [-5.881, -2.772, 3.921], [-5.881, 2.772, 3.921], [-5.881, -8.317, 3.921], [-7.841, 4.158, 3.921], [-3.921, -6.931, 3.921], [-7.841, -6.931, 3.921], [-7.841, -1.386, 3.921], [-3.921, -1.386, 3.921], [-7.85, -0.006, 5.891], [-0.004, -0.01, 5.888], [-3.921, -0.014, 5.891], [-7.853, -5.536, 5.883], [-3.914, -5.539, 5.892], [-9.813, -4.148, 5.905], [-1.959, -4.145, 5.914], [-5.884, -4.157, 5.891], [-5.878, 1.375, 5.874], [-1.959, 1.378, 5.856], [-5.865, -8.288, 7.775], [-7.859, -1.39, 7.859], [-3.938, -1.397, 7.866], [-7.847, 4.135, 7.844], [-3.903, -6.906, 7.873], [-5.88, 2.773, 7.823], [-7.836, -6.919, 7.846], [-5.895, -2.792, 7.875], [-1.981, -2.788, 7.921], [-9.809, -2.793, 7.905], [-1.936, 1.35, 9.646], [-3.929, 0.045, 9.787], [-7.892, 0.018, 9.813], [-5.916, 1.376, 9.765], [-7.839, 5.505, 9.812], [-3.907, -5.568, 9.893], [-5.863, -4.144, 9.879], [-7.824, -5.55, 9.841], [-9.794, -4.198, 9.886], [-1.998, -4.116, 9.958], [-5.834, -8.394, 11.594], [-7.908, -1.337, 11.779], [-7.839, -7.068, 11.702], [-3.82, -7.074, 11.793], [-5.855, -2.606, 11.777], [-5.955, 2.755, 11.728], [-3.91, -1.186, 11.846], [-7.901, 4.158, 11.806], [-9.697, -2.94, 11.954], [-2.047, -2.736, 12.007], [-1.925, 1.126, 13.387], [-8.399, 0.19, 13.742], [-5.361, -4.032, 13.651], [-6.632, -6.186, 13.734], [-6.206, 1.438, 13.76], [-3.583, -5.895, 13.998], [-7.641, 5.404, 13.97], [-4.076, 0.062, 14.155], [-9.308, -4.021, 14.122], [-2.674, -3.286, 14.327], [-9.188, -7.212, 14.458], [-6.215, -1.766, 14.75], [-4.793, -8.209, 14.959], [-8.769, -1.827, 15.352], [-7.254, -8.776, 15.556], [-7.628, -5.331, 15.851], [-1.862, -1.046, 15.275], [-8.912, 1.118, 16.02], [-4.765, -3.395, 16.203], [-11.163, -4.392, 16.202], [-5.468, 0.003, 16.468], [-3.888, -6.439, 16.563], [-6.402, 3.319, 16.59], [-3.107, 0.356, 17.448], [-7.907, -7.291, 17.676], [-2.539, -2.677, 17.356], [-8.938, -3.676, 17.311], [-9.416, -0.758, 17.795], [-7.221, 1.289, 17.899], [-0.413, -0.744, 17.609], [-6.647, -1.994, 17.744], [-5.141, -8.573, 17.819], [-5.836, -5.155, 17.764], [-4.86, 1.74, 18.931], [-9.829, -5.782, 18.72], [-4.324, -1.563, 18.861], [-10.685, -2.715, 18.972], [-3.426, -4.687, 18.797], [-7.712, -0.509, 19.802], [-8.741, 2.911, 19.527], [-7.254, -3.787, 19.567], [-1.554, 0.687, 19.705], [-6.266, -7.008, 19.682], [-3.874, 0.208, 20.82], [-8.64, -7.288, 20.739], [-3.086, -3.15, 20.965], [-9.37, -4.295, 20.915], [-2.354, -6.316, 20.756], [-6.724, 1.66, 20.837], [-7.52, 4.805, 20.861], [-5.854, -1.997, 20.95], [-4.432, -8.32, 21.038], [-5.232, -4.996, 20.826], [-6.808, -8.723, 21.974], [-7.347, -5.48, 22.334], [-2.021, -1.141, 22.051], [-8.301, -2.202, 21.973], [-8.975, 1.098, 22.055], [-5.593, -0.006, 22.739], [-6.238, 3.299, 22.85], [-4.801, -3.623, 23.065], [-11.135, -4.289, 22.855], [-3.879, -6.435, 22.919], [-3.257, 0.545, 23.861], [-7.864, -7.401, 24.061], [-2.402, -3.218, 24.102], [-8.796, -3.858, 24.007], [-9.368, -0.81, 23.978], [-7.373, 1.244, 24.122], [-0.34, -0.876, 23.942], [-6.615, -1.992, 23.997], [-5.113, -8.375, 24.166], [-5.58, -5.503, 24.717]]}, "structure_relaxed_in_r2scan": {"lattice_angstrom": [[-7.841, 5.545, 0.0], [-3.921, -11.089, 0.0], [-1.471, 6.65, 42.201]], "species": ["Ga", "Ga", "Ga", "Ga", "Ga", "Ga", "Ga", "Ga", "Ga", "Ga", "Au", "Au", "Au", "Au", "Ga", "Ga", "Au", "Au", "Au", "Au", "Ga", "Au", "Au", "Ga", "Ga", "Ge", "Si", "Ge", "Si", "Si", "Si", "Ge", "Si", "Ge", "Ge", "Si", "Ge", "Ge", "Si", "Si", "Ge", "Ge", "Ge", "Si", "Si", "Si", "Ge", "Si", "Si", "Si", "Ge", "Si", "Ge", "Ge", "Ge", "Si", "Si", "Si", "Si", "Si", "Ge", "Ge", "Ge", "Ge", "Ge", "Si", "Si", "Si", "Si", "Si", "Ge", "Ge", "Ge", "Ge", "Ge", "Si", "Si", "Si", "Si", "Si", "Ge", "Ge", "Ge", "Ge", "Ge", "Si", "Si", "Si", "Si", "Si", "Ge", "Ge", "Ge", "Ge", "Ge", "Si", "Si", "Si", "Si", "Si", "Ge", "Ge", "Ge", "Ge", "Ge", "Si", "Si", "Si", "Si", "Si", "Ge", "Ge", "Ge", "Ge", "Ge", "Si", "Si", "Si", "Si", "Si", "Ge", "Ge", "Ge", "Ge", "Ge", "Si", "Ge", "Ge", "Ge", "Ge", "Si", "Ge", "Si", "Si", "Si", "Ge", "Si", "Si", "Ge", "Si", "Si", "Ge", "Si", "Ge", "Ge", "Si", "Ge", "Ge", "Ge", "Si", "Si", "Ge", "Ge", "Si", "Si", "Ga", "Au", "Ga", "Au", "Ga", "Au", "Au", "Au", "Au", "Au", "Au", "Au", "Au", "Ga", "Ga", "Ga", "Ga", "Ga", "Ga", "Ga", "Ga", "Ga", "Ga", "Au", "Au", "Au", "Au", "Au", "Au", "Au", "Au", "Au", "Au", "Ga", "Ga", "Ga", "Ga", "Ga", "Ga", "Ga", "Ga", "Ga", "Ga", "Au", "Au", "Au", "Au", "Au", "Au", "Au", "Au", "Au", "Au", "Ga", "Ga", "Ga", "Ga", "Ga", "Ga", "Ga", "Ga", "Ga", "Ga", "Au", "Au", "Au", "Au", "Au", "Au", "Au", "Au", "Au", "Au"], "cartesian_positions_angstrom": [[-10.528, -2.669, -17.179], [-4.422, -1.47, -17.084], [-3.621, -5.109, -16.788], [-9.843, -5.668, -16.103], [-5.328, 1.668, -16.646], [-7.74, -0.459, -16.471], [-7.03, -3.63, -16.28], [-1.754, 0.626, -16.092], [-8.674, 2.633, -15.663], [-5.972, -6.184, -15.504], [-8.139, -7.47, -15.305], [-3.522, -3.024, -15.268], [-4.442, -8.346, -15.273], [-7.93, 4.872, -14.426], [-9.704, -1.749, -14.707], [-5.374, -1.299, -14.339], [-3.822, -5.718, -14.089], [-5.456, 1.448, -13.988], [-2.96, -0.494, -13.953], [-6.078, -3.827, -13.966], [-2.66, 2.012, -13.849], [-7.719, -0.26, -13.974], [-10.092, -4.136, -13.801], [-1.833, -4.208, -13.573], [-7.938, -5.472, -13.544], [-7.781, 4.121, -11.974], [-5.841, 2.666, -11.914], [-3.886, -6.87, -11.828], [-5.895, -2.809, -11.781], [-5.894, -8.202, -11.72], [-9.809, -2.794, -11.776], [-3.887, -1.449, -11.726], [-1.899, -2.787, -11.661], [-7.844, -1.409, -11.716], [-7.901, -6.934, -11.582], [-7.823, 5.51, -9.945], [-1.932, 1.378, -9.852], [-5.88, 1.395, -9.863], [-3.912, 0.023, -9.836], [-3.902, -5.54, -9.814], [-9.823, -4.153, -9.799], [-5.857, -4.164, -9.794], [-1.941, -4.169, -9.726], [-7.832, 0.003, -9.783], [-7.853, -5.495, -9.713], [-5.868, -8.333, -7.865], [-7.834, 4.168, -7.913], [-5.883, 2.769, -7.88], [-9.811, -2.761, -7.842], [-5.862, -2.763, -7.844], [-3.91, -1.365, -7.856], [-1.954, -2.755, -7.812], [-3.924, -6.926, -7.849], [-7.833, -1.399, -7.839], [-7.834, -6.946, -7.815], [-3.92, 0.009, -5.886], [-7.836, -5.544, -5.871], [0.005, -0.01, -5.911], [-3.92, -5.542, -5.883], [-7.837, -0.002, -5.881], [-5.875, -4.155, -5.883], [-5.883, 1.395, -5.897], [-1.956, -4.159, -5.871], [-1.952, 1.386, -5.889], [-9.802, -4.161, -5.886], [-5.881, -8.317, -3.921], [-5.881, -2.772, -3.921], [-9.802, -2.772, -3.921], [-1.96, -2.772, -3.921], [-5.881, 2.772, -3.921], [-3.921, -1.386, -3.921], [-7.841, -6.931, -3.921], [-7.841, 4.158, -3.921], [-3.921, -6.931, -3.921], [-7.841, -1.386, -3.921], [-3.921, -5.545, -1.96], [-3.921, 0.0, -1.96], [-7.841, 0.0, -1.96], [-11.762, -5.545, -1.96], [-7.841, -5.545, -1.96], [-1.96, 1.386, -1.96], [-5.881, -4.158, -1.96], [-9.802, -4.158, -1.96], [-1.96, -4.158, -1.96], [-5.881, 1.386, -1.96], [-1.96, -2.772, 0.0], [-5.881, -8.317, 0.0], [-5.881, 2.772, 0.0], [-9.802, -2.772, 0.0], [-5.881, -2.772, 0.0], [-3.921, -6.931, 0.0], [-3.921, -1.386, 0.0], [-7.841, -1.386, 0.0], [-7.841, 4.158, 0.0], [-7.841, -6.931, 0.0], [-11.762, -5.545, 1.96], [-3.921, -5.545, 1.96], [-7.841, -5.545, 1.96], [-7.841, 0.0, 1.96], [-3.921, 0.0, 1.96], [-1.96, -4.158, 1.96], [-1.96, 1.386, 1.96], [-5.881, 1.386, 1.96], [-9.802, -4.158, 1.96], [-5.881, -4.158, 1.96], [-9.802, -2.772, 3.921], [-1.96, -2.772, 3.921], [-5.881, -2.772, 3.921], [-5.881, 2.772, 3.921], [-5.881, -8.317, 3.921], [-7.841, 4.158, 3.921], [-3.921, -6.931, 3.921], [-7.841, -6.931, 3.921], [-7.841, -1.386, 3.921], [-3.921, -1.386, 3.921], [-7.852, -0.004, 5.879], [-0.007, -0.006, 5.882], [-3.926, -0.008, 5.886], [-7.85, -5.538, 5.885], [-3.916, -5.539, 5.888], [-9.815, -4.155, 5.901], [-1.964, -4.148, 5.908], [-5.886, -4.161, 5.885], [-5.884, 1.376, 5.872], [-1.964, 1.377, 5.852], [-5.868, -8.288, 7.767], [-7.869, -1.397, 7.834], [-3.943, -1.406, 7.847], [-7.852, 4.135, 7.835], [-3.91, -6.912, 7.863], [-5.884, 2.78, 7.816], [-7.837, -6.925, 7.849], [-5.902, -2.79, 7.86], [-1.981, -2.783, 7.907], [-9.815, -2.795, 7.894], [-1.94, 1.342, 9.627], [-3.938, 0.05, 9.754], [-7.904, 0.004, 9.776], [-5.932, 1.359, 9.737], [-7.84, 5.506, 9.794], [-3.92, -5.564, 9.876], [-5.878, -4.145, 9.861], [-7.837, -5.551, 9.842], [-9.805, -4.192, 9.88], [-2.009, -4.119, 9.936], [-5.851, -8.425, 11.586], [-7.922, -1.344, 11.735], [-7.859, -7.113, 11.68], [-3.854, -7.083, 11.764], [-5.88, -2.602, 11.752], [-5.978, 2.734, 11.699], [-3.932, -1.187, 11.798], [-7.908, 4.152, 11.784], [-9.718, -2.937, 11.948], [-2.06, -2.715, 11.961], [-1.874, 1.088, 13.38], [-8.449, 0.169, 13.657], [-5.36, -4.015, 13.627], [-6.596, -6.195, 13.668], [-6.235, 1.361, 13.718], [-3.59, -5.891, 13.965], [-7.605, 5.354, 13.969], [-4.078, 0.029, 14.107], [-9.342, -3.982, 14.132], [-2.669, -3.273, 14.281], [-9.151, -7.288, 14.381], [-6.186, -1.792, 14.825], [-4.777, -8.204, 14.933], [-8.774, -1.817, 15.34], [-7.208, -8.78, 15.526], [-7.605, -5.322, 15.78], [-1.882, -1.058, 15.287], [-8.908, 1.074, 15.943], [-4.672, -3.476, 16.184], [-11.157, -4.355, 16.203], [-5.467, 0.08, 16.47], [-3.832, -6.448, 16.553], [-6.389, 3.368, 16.535], [-3.124, 0.441, 17.542], [-7.898, -7.249, 17.622], [-2.467, -2.74, 17.425], [-8.904, -3.722, 17.352], [-9.38, -0.757, 17.781], [-7.272, 1.374, 17.848], [-0.442, -0.725, 17.545], [-6.634, -1.968, 17.731], [-5.117, -8.524, 17.789], [-5.822, -5.175, 17.73], [-4.895, 1.803, 18.912], [-9.847, -5.8, 18.717], [-4.292, -1.545, 18.842], [-10.668, -2.712, 18.982], [-3.428, -4.732, 18.837], [-7.717, -0.513, 19.788], [-8.726, 2.953, 19.601], [-7.214, -3.767, 19.575], [-1.549, 0.74, 19.724], [-6.288, -7.012, 19.687], [-3.886, 0.255, 20.832], [-8.664, -7.299, 20.731], [-3.096, -3.099, 20.987], [-9.343, -4.267, 20.957], [-2.314, -6.349, 20.774], [-6.709, 1.621, 20.812], [-7.508, 4.87, 20.844], [-5.832, -1.953, 20.927], [-4.442, -8.296, 21.053], [-5.202, -5.016, 20.824], [-6.818, -8.692, 22.013], [-7.34, -5.504, 22.331], [-2.008, -1.084, 22.039], [-8.249, -2.195, 22.006], [-8.976, 1.098, 22.066], [-5.611, -0.006, 22.778], [-6.212, 3.268, 22.875], [-4.787, -3.625, 23.068], [-11.124, -4.266, 22.901], [-3.875, -6.443, 22.946], [-3.242, 0.527, 23.88], [-7.857, -7.4, 24.118], [-2.393, -3.198, 24.134], [-8.786, -3.844, 24.09], [-9.386, -0.8, 24.04], [-7.403, 1.246, 24.181], [-0.321, -0.898, 23.947], [-6.605, -2.019, 24.047], [-5.123, -8.4, 24.192], [-5.615, -5.498, 24.718]]}}], "notes_on_the_results": {"notes": ["the chemical potentials given are in the middle of the range that the two crystals allow; the search could add or remove atoms at those, as if from a reservoir, and the interface energy includes what that gained; had the two crystals been their only source, with pure elements left over, the same cells would give about 0.8 J/m², or less if those elements reacted in turn", "at hole barriers under 0.13 eV the Fermi level is inside r²SCAN's own valence band, whose holes may hold the barrier up"]}, "run_times": ["structure search with the learned potential PET-MAD, 3 runs (212 to 228 atoms): 1,025 to 1,209 s each on 16 vCPUs (AMD EPYC, Intel Xeon).", "r²SCAN relaxation in our DFT code, 3 runs (212 to 228 atoms): 267 to 375 s each on 60 vCPUs (AMD EPYC).", "r²SCAN single point in our DFT code (213 atoms): 439 s on 60 vCPUs (AMD EPYC).", "r²SCAN single point in our DFT code, 2 runs (212 to 228 atoms): 129 to 232 s each on 60 vCPUs (AMD EPYC)."]}